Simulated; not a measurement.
{"formula": "Ba2ZrSnO6", "space_group": "Fm-3m", "property": "infrared spectrum", "method": {"name": "r²SCAN, from the harmonic vibrations at Γ and the Born charges", "program": "dft", "known_error": "In our tests of r²SCAN on 200 measured infrared and Raman lines of 41 crystals, half of the frequencies were within 1.6% and nine in ten within 7%, soft ones worst, but no intensity was compared with a measurement."}, "notes": ["By symmetry, the optical modes are A1g + Eg + 2T2g, seen in Raman spectra alone; 4T1u, seen in infrared spectra alone; and T1g + T2u, seen in neither.", "Only a few kinds of bond are examined in naming a mode's motion, so it may also stretch others.", "The lines are at their harmonic, transverse frequencies. Stability away from Γ wasn't calculated. Intensities are areas, averaged over directions and for a mole of the formula as it's written. A relative one has the largest as 100, and is null where symmetry forbids the line. Only the main shares of the kinetic energy are given.", "The values leave out spin–orbit coupling.", "The remaining notes are on the crystal's structure and ground state.", "The gap in r²SCAN is typically 20 to 30% too narrow, by our tests."], "structure": {"cell": {"a": 8.332}, "sites": [["Ba", "8c", 0.25, 0.25, 0.25], ["Zr", "4a", 0, 0, 0], ["Sn", "4b", 0.5, 0.5, 0.5], ["O", "24e", 0.2514, 0, 0]], "relaxed_in": "r²SCAN", "starting_structure": "a calculated one from the Materials Project"}, "values": {"infrared_active_lines": 4, "strongest_line_cm-1": 252, "its_intensity_km_per_mol": 5626, "total_intensity_km_per_mol": 10299, "highest_polar_longitudinal_frequency_cm-1": 703, "lines": [{"frequency_cm-1": 82, "symmetry": "T1g", "relative_intensity": null, "raman_active": false, "kinetic_energy": "O 100%"}, {"frequency_cm-1": 110, "symmetry": "T2g", "relative_intensity": null, "raman_active": true, "kinetic_energy": "Ba 100%"}, {"frequency_cm-1": 123, "symmetry": "T1u", "relative_intensity": 19, "raman_active": false, "kinetic_energy": "Ba 52%, O 22%, Sn 17%"}, {"frequency_cm-1": 238, "symmetry": "T2u", "relative_intensity": null, "raman_active": false, "kinetic_energy": "O 100%"}, {"frequency_cm-1": 252, "symmetry": "T1u", "relative_intensity": 100, "raman_active": false, "kinetic_energy": "O 62%, Zr 26%"}, {"frequency_cm-1": 288, "symmetry": "T1u", "relative_intensity": 0, "raman_active": false, "kinetic_energy": "Sn 50%, Zr 48%"}, {"frequency_cm-1": 371, "symmetry": "T2g", "relative_intensity": null, "raman_active": true, "kinetic_energy": "O 100%"}, {"frequency_cm-1": 527, "symmetry": "Eg", "relative_intensity": null, "raman_active": true, "kinetic_energy": "O 100%", "motion": "stretches Sn–O and Zr–O"}, {"frequency_cm-1": 572, "symmetry": "T1u", "relative_intensity": 63, "raman_active": false, "kinetic_energy": "O 97%", "motion": "stretches Sn–O and Zr–O"}, {"frequency_cm-1": 776, "symmetry": "A1g", "relative_intensity": null, "raman_active": true, "kinetic_energy": "O 100%", "motion": "stretches Sn–O and Zr–O"}]}, "ground_state": {"method": "r²SCAN", "program": "dft", "energy_above_hull_meV_per_atom": 0, "magnetic_order": "none"}, "notes_on_the_results": {"notes": ["The Born charges, as means over directions and each element's atoms, are 2.73 for Ba, 5.57 for Zr, 4.75 for Sn and −2.63 for O. A line's dipole needn't follow from the mean Born charges, since their principal values run from −3.87 to −2.01 for O. A flat surface's strongest phonon polariton, at which the permittivity is −1, lies at 673 cm⁻¹, and most of its motion is that of lines of higher frequency than the one at 252 cm⁻¹."]}, "run_times": {"this_property": ["r²SCAN DFPT Γ-point phonons, permittivity and Born charges with their ground state (10 atoms, 4×4×4 k-mesh, further k-points of its own for the field's response): 29 s on 4 vCPUs (AMD EPYC)."]}}